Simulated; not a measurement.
{"formula": "C6H6ClN", "space_group": "P2_1/c", "property": "Bader charges", "method": {"name": "r²SCAN+rVV10, with Bader's analysis of the density", "program": "our DFT code", "known_error": "In our tests on over 100 crystals, our DFT code's and VASP's mean charges of an element differed by 0.01 e in the median, and by about 0.3 e at most, in perchlorates, where our DFT code's match a calculation with all the electrons."}, "notes": ["Sites are numbered by element in the order of the structure's list, and are given only where an element's atoms differ by 0.05 e or more.", "A Bader charge is not an oxidation state: in a salt it's usually smaller, and in an alloy it also counts how the atoms share the space.", "Our own script averages the atoms' charges, and gives any maximum of the density on a bond between two like atoms of a non-metal or metalloid to those atoms.", "The remaining notes are on the crystal's structure and ground state.", "In a crystal of molecules, the gap in r²SCAN+rVV10 was typically 35 to 45% narrower than by G₀W₀ in our tests."], "structure": {"cell": {"a": 6.49, "b": 9.902, "c": 8.871, "beta": 93.55}, "sites": [["C", "4e", 0.0136, 0.1706, 0.0667], ["C", "4e", 0.057, 0.0312, 0.2859], ["C", "4e", 0.1412, 0.119, 0.1842], ["C", "4e", 0.1514, 0.499, 0.235], ["C", "4e", 0.1931, 0.632, 0.4454], ["C", "4e", 0.3359, 0.6828, 0.5709], ["H", "4e", 0.0738, 0.2379, -0.0165], ["H", "4e", 0.1515, 0.5132, 0.878], ["H", "4e", 0.2223, 0.0701, 0.6584], ["H", "4e", 0.2547, 0.7204, 0.666], ["H", "4e", 0.3039, 0.1449, 0.1949], ["H", "4e", 0.4509, 0.6071, 0.6064], ["N", "4e", 0.2754, 0.5478, 0.3473], ["Cl", "4e", 0.4802, 0.6733, 1.0047]], "relaxed_in": "r²SCAN+rVV10", "starting_structure": "a measured one from the Crystallography Open Database"}, "values": {"mean_charges_e": {"C": 0.18, "H": 0.09, "N": -1.29, "Cl": -0.31}, "charges_of_unlike_sites_e": {"C1": -0.04, "C2": -0.06, "C3": -0.04, "C4": 0.56, "C5": 0.57, "C6": 0.08, "H1": 0.07, "H2": 0.08, "H3": 0.06, "H4": 0.08, "H5": 0.1, "H6": 0.14}, "mean_basin_volumes_Å3": {"C": 10.0, "H": 6.2, "N": 15.8, "Cl": 29.2}}, "ground_state": {"method": "r²SCAN+rVV10", "program": "our DFT code", "energy_above_hull_meV_per_atom": 283, "magnetic_order": "none"}, "notes_on_the_results": {"notes": ["The remaining notes are on the crystal's structure and ground state.", "Its volume ends 7% smaller than in the measured structure from which it began. The calculation leaves out thermal and zero-point expansion.", "Another structure of this formula, a measured one (COD 1520159) in space group Pnma, made of separate C₆H₆NCl molecules whose atoms are bonded differently, lies 31 meV per atom below the crystal."]}, "run_times": {"this_property": ["Our DFT code, r²SCAN+rVV10 single point with Bader charges (56 atoms, 72 k-points): 23 s on 16 vCPUs (Intel Xeon)."]}}